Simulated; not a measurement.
{"formula": "CrNb3S6", "space_group": "P6_322", "property": "plasma frequency and Fermi velocity", "method": {"name": "r²SCAN", "program": "The DFT code and BoltzTraP2 26.3.1", "known_error": "In our tests on 28 metals, its plasma frequencies missed the measured ones by 13% in the median and were mostly too high, most of all in the magnets Fe and FeSn, at 1.7 and 2.6 times the measured."}, "notes": ["BoltzTraP2 interpolated the bands from 336 irreducible k-points. The sums over the Fermi surface are at 300 K, without spin–orbit coupling. The plasma frequency is Drude's, unscreened. All electrons are taken to have one mean free path λ, which isn't calculated. Correlations that make electrons heavier are left out.", "These are the figures of the magnetic order that is given, and can change much with that order.", "The remaining notes are on the crystal's structure and ground state.", "Without a U, r²SCAN can turn an insulating sulfide or selenide with moments into a metal, as r²SCAN did GaV₄S₈ in our tests, though most such metals had no gap in HSE06 either.", "r²SCAN can give a metal moments that are too large, or that the real one lacks, and can choose the wrong order."], "caution": "Some of these results are doubtful; see the notes after them.", "structure": {"cell": {"a": 5.786, "c": 12.206}, "sites": [["Cr", "2c", "1/3", "2/3", 0.25], ["Nb", "2a", 0, 0, 0], ["Nb", "4f", "1/3", "2/3", 0.5036], ["S", "12i", 0.0035, 0.3349, 0.1288]], "relaxed_in": "r²SCAN", "starting_structure": "a calculated one from the Materials Project"}, "values": {"plasma_frequency_eV": 1.01, "rms_fermi_velocity_1e5_m_per_s": 2.33, "resistivity_times_mean_free_path_1e-16_ohm_m2": 126, "lowest_plasma_frequency_eV": 0.9, "highest_plasma_frequency_eV": 1.2, "resistivity_times_mean_free_path_along_best_axis_1e-16_ohm_m2": 92.3, "resistivity_times_mean_free_path_along_worst_axis_1e-16_ohm_m2": 154, "spin_polarisation_of_current_percent": 51}, "ground_state": {"method": "r²SCAN", "program": "dft", "energy_above_hull_meV_per_atom": 0, "magnetic_order": "ferromagnetic"}, "notes_on_the_results": {"notes": ["The plasma frequency is 0.90 eV in the ab plane and 1.20 along c, with a root mean square of 1.01.", "The resistivity times λ is 154 × 10⁻¹⁶ Ω m² in the ab plane and 92.3 along c, with a harmonic mean of 126.", "The mean plasma frequency is 0.87 eV for the majority spin and 0.50 eV for the minority spin, which add in squares. In these sums the two spins have 0.12 and 0.01 states per eV and atom, with root-mean-square velocities of 2.09 and 4.64 × 10⁵ m/s. With one relaxation time, the current's spin polarisation is 51%, in favour of the majority spin.", "In this method it has few carriers, whose number rests on a slight overlap of the bands, so these figures are only rough."]}, "run_times": {"this_property": ["r²SCAN single point with band energies, 7 runs (20 atoms, 324 k-points, spin-polarised): from 33 s (bands at 30 k-points) to 2.0 min (bands at 320 k-points) on 16 vCPUs (AMD EPYC), summing to 9.8 min.", "BoltzTraP2, band interpolation and Boltzmann transport, 4 runs (20 atoms): from 3 s (12 bands, 76 irreducible k-points) to 4 s (13 bands, 336 irreducible k-points) on 4 vCPUs (AMD EPYC), summing to 14 s.", "Together these used 2.6 vCPU-hours."]}}